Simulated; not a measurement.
{"formula": "BiFeSbO6", "space_group": "P312", "property": "orbital make-up of the electronic states", "method": {"name": "r²SCAN+U (U = 2.5 eV on Fe), with Löwdin's projections of the states", "program": "our DFT code", "known_error": "In our tests on eleven compounds of Cr to Ni, VASP's U, which acts on other orbitals than our DFT code's, gave the d states 1 to 9 points more of the valence edge, in one made the lowest empty state another band's, and moved the d states' centre up by up to 0.4 eV and the anion's p down by up to 0.6 in the five where those were compared, while another choice of orbitals often changes a share by 10 to 60% of itself."}, "notes": ["Our DFT code projects the states on free atoms' orbitals, made orthogonal by Löwdin's method, and our own script averages over energy, so counts and shares are approximate.", "A shell's centre is the mean energy of the middle 80% of its filled states, over all its element's atoms, and its marks are the means around their 10% and 90% points. Its count includes its share of the bonds, so a formally empty shell has one too.", "What a shell has below the lowest energy that is counted, as in the 2s bands of N, O and F, is left out, so its count can be short.", "Energies are from the Fermi level, and states are counted down to −12 eV, or −17 for Bi 6s and Sb 5s. A shell may have gaps between its marks, so its centre is a mean and needn't be a level. Weight in a distant band can pull a mark far out, and the centre too.", "The U lowers the filled states of the shell that it acts on and raises the empty ones, so these figures depend on its size.", "Densities of states are of both spins, and are converged to about 5%, except beside narrow peaks and in dips. Those at the Fermi level are averaged over about 0.1 eV, so beside a steep edge they take in its tail.", "The rest of the states lies in shells that aren't named, such as most elements' outer s, or in no orbital, as between the atoms. Most metals' empty p shells aren't projected on, so their neighbours' counts and shares take in part of that weight.", "These states are calculated without spin–orbit coupling, which would split Bi 6p and Sb 5p.", "The remaining notes are on the crystal's structure and ground state.", "r²SCAN+U can choose the wrong magnetic order, or give one to a crystal that really has none."], "caution": "The crystal's structure or ground state is in some doubt; see the notes after the results.", "structure": {"cell": {"a": 5.22, "c": 4.781}, "sites": [["Bi", "1a", 0, 0, 0], ["Fe", "1d", "1/3", "2/3", 0.5], ["Sb", "1f", "2/3", "1/3", 0.5], ["O", "6l", 0.3602, 0.0009, 0.2751]], "relaxed_in": "r²SCAN+U (U = 2.5 eV on Fe)", "starting_structure": "a calculated one, made by putting other elements into a structure from the Materials Project or the Crystallography Open Database and relaxing it with the learned potential PET-OMat"}, "values": {"filled_shells": {"Bi 6s": {"electrons_per_atom": 1.6, "centre_eV": -8.55, "lower_mark_eV": -10.3, "upper_mark_eV": -0.8}, "Bi 6p": {"electrons_per_atom": 1.2, "centre_eV": -4.49, "lower_mark_eV": -6.8, "upper_mark_eV": -2.4}, "Fe 3d": {"electrons_per_atom": 5.6, "centre_eV": -5.91, "lower_mark_eV": -7.1, "upper_mark_eV": -2.0}, "Sb 5s": {"electrons_per_atom": 0.7, "centre_eV": -8.22, "lower_mark_eV": -9.7, "upper_mark_eV": -6.3}, "Sb 5p": {"electrons_per_atom": 1.0, "centre_eV": -4.97, "lower_mark_eV": -6.7, "upper_mark_eV": -2.9}, "O 2p": {"electrons_per_atom": 5.0, "centre_eV": -3.01, "lower_mark_eV": -6.3, "upper_mark_eV": -1.0}}, "states_at_the_fermi_level_per_eV_per_atom": 0.14, "mean_states_per_eV_per_atom_in_ranges_from_the_fermi_level": {"−1.5 to 0 eV": 0.53, "−0.3 to 0 eV": 0.21, "0 to 0.3 eV": 0.11, "0 to 1.5 eV": 0.074}, "shares_at_the_fermi_level_percent": {"O 2p": 68, "Bi 6s": 19, "Fe 3d": 6, "Sb 5p": 1, "Bi 6p": 1, "the rest": 5}, "states_at_the_fermi_level_per_eV_per_atom_of_its_element": {"Bi 6s": 0.24, "Bi 6p": 0.01, "Fe 3d": 0.081, "Sb 5s": 0.005, "Sb 5p": 0.012, "O 2p": 0.14}}, "ground_state": {"method": "r²SCAN+U", "program": "our DFT code", "energy_above_hull_meV_per_atom": 62, "magnetic_order": "ferromagnetic"}, "notes_on_the_results": {"notes": ["Within 1.5 eV of the Fermi level the density of states, per eV and atom and averaged over about 0.1 eV, is highest (1.12) at −1.15 eV. Within 1.5 eV of the Fermi level it is lowest (0.000) at the upper end of that range.", "The remaining notes are on the crystal's structure and ground state.", "The electrons with a U may settle in several states, and this is the lowest that a search found in this cell.", "The crystal comes out as a metal with its U, which suits insulators: a U favours moments, and an order of charges or orbitals that would open a gap can be missed."]}, "run_times": {"this_property": ["Our DFT code, r²SCAN+U single point with density of states (9 atoms, 8×8×8 k-mesh, 3,150-point k-mesh for the density of states, spin-polarised): 47 s on 16 vCPUs (AMD EPYC)."]}}